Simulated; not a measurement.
{"film": "amorphous InGaZnO₄", "defect": "an oxygen vacancy", "method": "Plane-wave PAW DFT in VASP 6.6.1, with the potentials In_d, Ga_d_GW, Zn, O and H, at 450 eV, in a periodic amorphous cell of about 72 metal atoms, made self-consistent at the one k-point (¼, ¼, ¼). Each run begins with a rough one in PBEsol, which in a charged cell gives a BRMIX warning, as it starts from neutral atoms. Every run is a single point at a structure that r²SCAN relaxed in our DFT code, in a cell that a learned potential had quenched. A defect's structure is a minimum from a search about one site. It needn't be the lowest there, nor its charge the stable one. The cell has one defect for about 100 O, and a uniform background cancels any charge. Its O are matched to the perfect film's by the least movement, which also names any vacant site, and a distance from the defect is from the nearest of that site and its H. The O K edge is the absorption of X-rays by one O's 1s electron, in the dipole approximation, as the mean of three polarisations. The cell is made self-consistent, without spin, with a whole 1s electron or half of one taken from that O and from the cell, in the meta-GGA r²SCAN or LAK. With that density held, the empty levels are found at four special k-points. A line's energy is its level, plus the cost in total energy of the whole hole in the same functional, plus one constant for each method, which puts crystalline ZnO's highest peak at 537.6 eV, the median of seven published spectra, which span 1.1 eV. Lines are Gaussians, 1 eV wide at half height, and there are no vibrations or excitations of a second electron. Everything is for 528 to 548 eV. The edge is where the cross-section first reaches 0.25 Mb, the mean energy is weighted by it, and a peak is a maximum that stands out by 3% of the highest. An initial-state shift is the depth of r²SCAN's 1s level with no hole, less the mean in the perfect cell. For that, the levels of the half of the atoms that lie furthest from the defect are aligned with the perfect cell's. The O is the hydroxyl's, or at a vacancy the one within 4 Å whose level the vacancy changes most, up or down. It's compared with the O at the same site of the perfect film. A film's spectrum would be the mean over all its O. The initial-state shifts aren't corrected for the charged defect's periodic images or background. In, Ga and Zn count as bonded to O within 2.65, 2.35 and 2.5 Å, and to H within 2.45, 2.2 and 2.25, and H to O within 1.3.", "film's_making": "The film is modelled by 8 cubic, periodic and stoichiometric cells of 168 atoms, with no surface and no hydrogen of their own. A learned potential cooled each from a melt, at 10 K/ps from 1,900 to 700 K, at no pressure. r²SCAN relaxed the cells to zero pressure, though a cube keeps a shear stress of about 1 GPa, and aged them: it put a vacancy (neutral, and +2) or a proton at each O, or a hydride beside each metal atom, relaxed, undid that and relaxed again, and kept any form that was over 0.04 eV lower with no O–O or metal–metal bond. A wider search can still find lower ones. A sputtered or ALD film isn't made so, and its structure may differ.", "known_errors": "At three sites in r²SCAN with a whole hole, a 3×3×3 mesh in place of the four k-points changed the cross-section by 1% on average, and moved the edge and peaks by at most 0.1 eV, though a faint peak can come or go. No larger cell was tried, and no second code has repeated a spectrum.", "lab_check": "Six measured peaks of crystalline β-Ga₂O₃, In₂O₃ and Mg(OH)₂ were compared with our nearest ones. On the scale that we had fixed beforehand, from the highest peaks of ZnO and MgO, r²SCAN's with a whole hole were 1.0 eV off on average, or 30% of the peaks' spacing, which misses our bar of 15%. That matched different peaks of MgO, so after seeing the spectra we set the scale here on ZnO alone. On it the miss is 0.5 eV (15%) with a whole hole in either functional, which is no fresh test. Half a hole does as well on the oxides, but gives no separate first peak in the hydroxide. The heights weren't checked, and we found no measured spectrum of a film like these or of a defect.", "series": "O K edges: oxygen vacancies in amorphous InGaZnO₄", "cell": {"name": "cell 4, site 130", "atoms_with_no_defect": "In24 Ga24 Zn24 O96", "side_Å": 12.96, "film's_density_g/cm³": 5.84}, "charge": "+2", "metals_about_the_vacant_site_in_the_perfect_film": "Ga2Zn", "atoms_within_4_Å_of_the_defect_or_described_below,_by_their_numbers_in_this_cell,_xyz_in_Å": "the vacant site: 0.00 0.00 0.00; O 154: -1.78 0.03 -0.06; Ga 29: -1.40 -1.24 -1.33; Zn 70: 2.25 0.50 -0.62; Ga 25: -1.59 0.39 1.74; O 118: 2.11 -0.21 1.27; O 159: -0.54 -2.49 -0.32; O 96: -0.25 1.59 2.29; Ga 47: 1.35 0.66 2.72; O 83: -1.40 2.82 -0.13; O 107: 1.68 0.98 -2.51; O 120: -1.14 -0.56 -3.01; O 143: 2.73 -1.36 -1.26; O 133: -1.83 -1.30 2.50; In 19: 1.42 -3.03 -0.87; Zn 59: -0.02 0.96 -3.33; Zn 57: -1.61 -2.81 1.23; In 21: -3.19 1.70 -0.30; Zn 66: -0.64 3.45 1.45; O 165: 3.19 2.11 -0.13; Ga 38: 2.92 -1.83 1.75; O 91: -3.14 1.39 1.91", "O": "atom 91", "is": "the most changed O within 4 Å", "neighbours_(and_how_many_O_each_metal_has)": "Ga at 1.85 Å (4 O), In at 2.19 Å (6 O), In at 2.23 Å (6 O), In at 2.63 Å (6 O)", "from_the_defect_Å": 3.93, "in_the_perfect_film": "Ga at 1.93 Å (5 O), In at 2.16 Å (6 O), In at 2.20 Å (6 O)", "moved_from_there_Å": 0.32, "initial-state_shift_in_r²SCAN_eV": 0.0, "of_which_the_change_from_the_perfect_film_eV": 0.47, "absorption_in_the_perfect_film": {"cross-section_in_Mb_at_every_0.5_eV_from_528_eV": {"r²SCAN, whole hole": "0.00 0.00 0.00 0.00 0.01 0.02 0.08 0.22 0.49 0.91 1.22 1.06 0.78 0.57 0.50 0.53 0.60 0.66 0.68 0.64 0.55 0.55 0.62 0.65 0.61 0.58 0.57 0.56 0.49 0.40 0.36 0.36 0.38 0.36 0.36 0.37 0.37 0.35 0.33 0.35 0.38", "r²SCAN, half a hole": "0.00 0.00 0.00 0.01 0.03 0.07 0.15 0.27 0.51 0.89 1.19 1.11 0.84 0.69 0.63 0.64 0.70 0.78 0.83 0.74 0.67 0.69 0.73 0.73 0.72 0.73 0.77 0.72 0.60 0.50 0.45 0.44 0.42 0.42 0.44 0.44 0.41 0.37 0.37 0.39 0.42", "LAK, whole hole": "0.00 0.00 0.00 0.00 0.01 0.03 0.09 0.24 0.50 0.92 1.17 1.02 0.78 0.56 0.49 0.53 0.57 0.62 0.65 0.61 0.53 0.53 0.59 0.63 0.60 0.55 0.54 0.55 0.49 0.41 0.37 0.36 0.37 0.36 0.36 0.37 0.36 0.35 0.33 0.35 0.37"}, "peaks_in_eV_(and_Mb)": {"r²SCAN, whole hole": "533.0 (1.22), 537.0 (0.68), 539.4 (0.65)", "r²SCAN, half a hole": "533.1 (1.21), 536.9 (0.83), 541.0 (0.77)", "LAK, whole hole": "533.0 (1.17), 537.0 (0.65), 539.5 (0.63)"}, "edge_eV": {"r²SCAN, whole hole": 531.56, "r²SCAN, half a hole": 531.43, "LAK, whole hole": 531.53}, "mean_energy_eV": {"r²SCAN, whole hole": 538.43, "r²SCAN, half a hole": 538.54, "LAK, whole hole": 538.42}}, "absorption_with_the_defect": {"cross-section_in_Mb_at_every_0.5_eV_from_528_eV": {"r²SCAN, whole hole": "0.00 0.00 0.00 0.00 0.00 0.01 0.04 0.11 0.26 0.52 0.88 1.20 1.14 0.82 0.67 0.71 0.77 0.76 0.71 0.75 0.81 0.76 0.74 0.66 0.53 0.44 0.45 0.47 0.41 0.31 0.27 0.27 0.30 0.32 0.31 0.33 0.37 0.36 0.32 0.32 0.34", "r²SCAN, half a hole": "0.00 0.00 0.00 0.00 0.01 0.03 0.07 0.15 0.28 0.48 0.80 1.12 1.10 0.83 0.76 0.84 0.92 0.88 0.84 0.93 0.94 0.94 0.99 0.90 0.70 0.64 0.68 0.62 0.47 0.37 0.34 0.35 0.36 0.35 0.36 0.41 0.43 0.38 0.35 0.36 0.36", "LAK, whole hole": "0.00 0.00 0.00 0.00 0.00 0.01 0.04 0.11 0.26 0.50 0.85 1.16 1.11 0.84 0.70 0.71 0.72 0.71 0.67 0.71 0.77 0.74 0.71 0.65 0.53 0.44 0.43 0.45 0.40 0.32 0.28 0.27 0.30 0.32 0.31 0.33 0.37 0.35 0.31 0.31 0.33"}, "peaks_in_eV_(and_Mb)": {"r²SCAN, whole hole": "533.6 (1.23), 536.2 (0.78), 537.9 (0.81), 541.4 (0.48), 546.2 (0.37)", "r²SCAN, half a hole": "533.7 (1.17), 536.1 (0.93), 539.0 (0.99), 541.0 (0.68), 545.8 (0.44)", "LAK, whole hole": "533.7 (1.19), 538.0 (0.77), 546.1 (0.37)"}, "edge_eV": {"r²SCAN, whole hole": 531.97, "r²SCAN, half a hole": 531.89, "LAK, whole hole": 531.97}, "mean_energy_eV": {"r²SCAN, whole hole": 538.29, "r²SCAN, half a hole": 538.53, "LAK, whole hole": 538.3}}, "change_from_the_perfect_film_eV": {"edge": {"r²SCAN, whole hole": 0.41, "r²SCAN, half a hole": 0.46, "LAK, whole hole": 0.44}, "mean energy": {"r²SCAN, whole hole": -0.14, "r²SCAN, half a hole": -0.01, "LAK, whole hole": -0.13}}, "run_times": ["r²SCAN ground state, with core levels and field gradients, in VASP, 2 runs (167 to 168 atoms): 936 to 1,881 s each on 16 vCPUs (AMD EPYC, Intel Xeon).", "r²SCAN single point with a core hole, and its absorption at that density, in VASP, 2 runs (167 to 168 atoms): 1,917 to 3,138 s each on 16 vCPUs (Intel Xeon).", "r²SCAN single point with half a core hole, and its absorption at that density, in VASP, 2 runs (167 to 168 atoms): 1,945 to 2,158 s each on 16 vCPUs (AMD EPYC, Intel Xeon).", "LAK single point with a core hole, and its absorption at that density, in VASP, 2 runs (167 to 168 atoms): 1,704 to 2,965 s each on 16 vCPUs (AMD EPYC, Intel Xeon).", "LAK ground state, with core levels and field gradients, in VASP, 2 runs (167 to 168 atoms): 911 to 1,095 s each on 16 vCPUs (AMD EPYC, Intel Xeon)."]}